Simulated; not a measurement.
{"formula": "ZnO", "space_group": "P6_3mc", "property": "the band gap in LAK, TASK, mTASK or HLE17, semilocal stand-ins for a hybrid", "method": {"name": "a meta-GGA made for gaps, starting from the crystal as relaxed in r²SCAN", "program": "VASP 6.6.1", "settings": {"functional": "LAK"}, "run_in": "LAK", "in_general": "Each meta-GGA is self-consistent on the ground state's structure and magnetic order, without spin–orbit coupling. In our tests against measured gaps, mean errors for s–p semiconductors and wide-gap insulators were: TASK +0.1 and −0.5 eV, mTASK +0.4 and +0.5, LAK −0.2 and −2.4, HLE17 −0.3 and −1.7, and r²SCAN −0.6 and −2.5. All were low for oxides with empty d shells, and TASK averaged −0.7 in oxides and fluorides. VASP gives the levels, and our own scripts find the band edges. Any check in GPAW calls Libxc through a wrapper of our own for LAK and HLE17, and makes some of its PAW files afresh."}, "values": {"band_gap_in_LAK_in_eV": 1.46, "excess_of_the_least_direct_gap_over_the_band_gap_in_LAK_in_eV": 0}, "structure": {"cell": {"a": 3.236, "c": 5.21}, "sites": [["Zn", "2b", "1/3", "2/3", 0], ["O", "2b", "1/3", "2/3", 0.3798]], "relaxed_in": "r²SCAN", "starting_structure": "a measured one from the Crystallography Open Database"}, "notes_on_the_results": {"notes": ["Band gap in LAK, by VASP, on the structure that r²SCAN gave: 1.46 eV, direct, at Γ.", "Band gap in r²SCAN itself, by our DFT code in the ground state: 1.24 eV, direct, at Γ."]}, "run_times": {"this_calculation": ["VASP, LAK ground state and band-edge search (4 atoms, 245 k-points): 24 s on 16 vCPUs (AMD EPYC)."]}}